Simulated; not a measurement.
{"formula": "CuGa2AsS2", "space_group": "I-4m2", "property": "self-trapping of a carrier as a small polaron", "of": {"carrier": "electron"}, "method": {"name": "r²SCAN supercell at one k-point, searched from several distortions in PBEsol, with the carrier's self-interaction avoided by taking its energy from an orbital of the distorted, neutral cell and its forces from a run with a twentieth of it, and corrected for the cell's size", "program": "VASP 6.6.1, with our DFT code for the permittivities, and pydefect 0.10.1 for the correction", "known_error": "In 34 cases in oxides and halides, of which only three were free holes, it agreed with measurement on whether a carrier traps itself."}, "notes": ["A starting distortion around a single atom was calculated for Ga, and for no other element.", "The remaining notes are on the crystal's structure and ground state.", "r²SCAN puts Cu's and Ag's filled d levels too high, so such a compound's gap is typically 0.6 to 1.1 eV too narrow, and can close."], "values": {"trapping_energy_eV": 0.0}, "structure": {"cell": {"a": 3.841, "c": 16.24}, "sites": [["Cu", "2a", 0, 0, 0], ["Ga", "4e", 0, 0, 0.3393], ["As", "2c", 0, 0.5, 0.25], ["S", "4f", 0, 0.5, 0.5782]], "relaxed_in": "r²SCAN", "starting_structure": "a calculated one, made by putting other elements into a structure from the Materials Project or the Crystallography Open Database and relaxing it with the learned potential PET-OMat"}, "ground_state": {"method": "r²SCAN", "program": "our DFT code", "energy_above_hull_meV_per_atom": 39, "magnetic_order": "none"}, "notes_on_the_results": {"notes": ["The supercell has 54 atoms, and its images lie 11.5 Å apart. In that cell, at one mean-value k-point, away from Γ, VASP relaxed two starting distortions with PBEsol, in which none bound the electron, and then the likeliest of them with r²SCAN. In r²SCAN, at that k-point, the undistorted cell's lowest empty orbital is 51% on Ga, 35% on S, 7% on As and 6% on Cu, counting only what lies within spheres about the atoms, which would miss much of it if it is s-like.", "No self-trapped electron was found. Held on a single Ga (one with 2 As and 2 S neighbours), it costs 0.81 eV more than a free electron at the conduction-band bottom, and is on the verge of spreading out. So the trapping energy is given as 0. A large polaron, wider than the cell, isn't ruled out."]}, "run_times": {"this_property": ["Our DFT code, r²SCAN single point (6 atoms, 72 k-points): 6 s on 4 vCPUs (AMD EPYC).", "Our DFT code, r²SCAN DFPT permittivity and Born charges with their ground state (6 atoms, 64 k-points): 2.8 min on 4 vCPUs (AMD EPYC).", "Our DFT code, r²SCAN DFPT Γ-point phonons with their ground state (6 atoms, 64 k-points): 12 min on 4 vCPUs (AMD EPYC).", "pydefect, finite-size charge corrections: 2 s on 4 vCPUs (AMD EPYC)."]}}